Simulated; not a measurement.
{"formula": "BiOBr", "space_group": "P4/nmm", "property": "the optical frequencies, with the atoms that move in each", "method": {"name": "lattice dynamics at Γ, starting from the crystal as relaxed in BLYP", "program": "our DFT code", "run_in": "BLYP", "as_run": ["Our DFT code calculated the vibrations at Γ by perturbation theory in BLYP, for the relaxed crystal."], "in_general": "The harmonic frequencies at the zone centre of the primitive cell are calculated in the ground state's own method and magnetic order, for a metal or an insulator. They leave out the longitudinal shift, anharmonicity and the rest of the zone, so they can't show that a crystal is stable. Against 15 or more crystals' measurements, r²SCAN's and HSE06's highest frequency was typically 2 or 3% off, more if soft. Our DFT code gives the force constants, or VASP the forces on displaced atoms, from which our own scripts take them. The scripts impose the crystal's symmetry and the acoustic sum rule, and find the modes."}, "notes": ["Our DFT code calculated the vibrations at Γ by perturbation theory in BLYP, for the relaxed crystal."], "caution": "Some of these results are doubtful; see the notes after them.", "values": {"lowest_optical_vibration_at_Γ_in_cm⁻¹": 25, "highest_vibration_at_Γ_without_the_longitudinal_shift_in_cm⁻¹": 463}, "structure": {"origin_choice": 2, "cell": {"a": 4.007, "c": 13.436}, "sites": [["Bi", "2c", 0.25, 0.25, 0.0949], ["O", "2a", 0.75, 0.25, 0], ["Br", "2c", 0.25, 0.25, 0.7805]], "relaxed_in": "BLYP", "starting_structure": "a measured one from the Crystallography Open Database"}, "notes_on_the_results": {"notes": ["Optical vibrations at Γ in cm⁻¹, each with the element that has the largest share of its kinetic energy: 25 (×2, 70% Br), 35 (×2, 59% Br), 64 (×2, 59% Bi), 92 (88% Br), 113 (74% Br), 152 (88% Bi), 237 (×2, 94% O), 344 (100% O), 399 (×2, 100% O), 463 (94% O). In a polar crystal these are the transverse frequencies.", "Each element's frequency in cm⁻¹, if one of its atoms moved in every primitive cell, all in step, with the other atoms held, as a root mean square over sites and directions: Bi 88, O 352 and Br 70. The root mean square of all the frequencies at Γ, with the three acoustic ones as zero, is 213 cm⁻¹."], "on_the_method": {"caveats": ["Its layers, chains or molecules are all but unbound in this functional, so its volume probably depends on where the relaxation stopped."]}}, "run_times": {"this_calculation": ["Our DFT code, BLYP DFPT Γ-point phonons with their ground state (6 atoms, 64 k-points): 28 s on 4 vCPUs (AMD EPYC)."]}}